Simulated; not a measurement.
{"formula": "BaAg2GeSe4", "space_group": "I222", "property": "point defect", "of": {"defect": "Ho on Ag's site"}, "method": {"name": "r²SCAN+rVV10 supercell at one k-point, searched from several starting structures in PBEsol, corrected for its size, and set against HSE06's band edges, with the 4f electrons of Ho held in the core, as many as Ho³⁺ has", "program": "VASP 6.6.1, with our DFT code for the band edges and the permittivity, and pydefect 0.10.1 for the correction", "known_error": "This sort of defect wasn't checked systematically, but donors' levels deeper than 0.1 eV were 0.4 eV from measured ones on average, and anion vacancies' 0.6 eV; any level at which the 4f shell of Ho gains or loses an electron is missing, and so is any charge that needs one; formation energies were 0.5 eV off for Schottky and Frenkel pairs, nearly all in halides, and a like calculation of neutral oxygen vacancies was 0.8 eV off."}, "notes": ["Only the nearest neighbours are listed, so longer bonds may be left out.", "The remaining notes are on the crystal's structure and ground state.", "r²SCAN+rVV10 puts Cu's and Ag's filled d levels too high, so such a compound's gap is typically 0.6 to 1.1 eV too narrow, and can close."], "caution": "Some of these results are doubtful; see the notes after them.", "structure": {"cell": {"a": 7.05, "b": 7.276, "c": 8.221}, "sites": [["Ag", "4i", 0, 0, 0.3148], ["Ba", "2b", 0.5, 0, 0], ["Ge", "2d", 0, 0.5, 0], ["Se", "8k", 0.1927, 0.3081, 0.8377]], "relaxed_in": "r²SCAN+rVV10", "starting_structure": "a measured one from the Crystallography Open Database"}, "values": {"host_band_gap_eV": 0.92, "stable_charges": [2, 0], "further_charges_may_be_stable": true, "transition_levels": [{"charges": "+2/0", "above_valence_band_eV": 0.41, "below_conduction_band_eV": 0.51}], "formation_energy_with_fermi_level_at_valence_band_top_eV": {"+2": 2.03, "0": 2.86}, "formation_energy_with_fermi_level_in_mid_gap_eV": 2.86, "growth_for_these_energies": {"favours_the_defect": "most", "chemical_potentials_from_elements_at_0_K_eV": {"Ho": -4.83, "Ag": -0.06}, "in_equilibrium_with": ["elemental Ge", "solid BaHo₂Se₄ (structure by analogy)"]}}, "ground_state": {"method": "r²SCAN+rVV10", "program": "our DFT code", "energy_above_hull_meV_per_atom": 0, "magnetic_order": "none"}, "notes_on_the_results": {"notes": ["Charges from +2 to 0 were calculated, in a supercell of 48 atoms whose images lie 11.0 Å apart. There, at one mean-value k-point, away from Γ, VASP relaxed ten defect structures with PBEsol, and then, with r²SCAN+rVV10, the best at each charge that the defect held. A relaxation stops, often at its first step in the second functional, once it is predicted to gain under 4 meV more in the first or 8 meV in the second, and that gain is counted. One that runs out of steps may have up to 50 meV left. The size correction (after Kumagai and Oba) uses a static permittivity of 10.3 to 14.1 by axis, from our DFT code's perturbation theory with r²SCAN. That functional gives this crystal a direct gap of only 0.42 eV, so the permittivity is a rough one, from a coarse k-mesh that avoids the points of high symmetry.", "Aligned by the mean electrostatic potential, HSE06's valence-band top lies 0.30 eV below r²SCAN+rVV10's, and its conduction-band bottom 0.24 eV above r²SCAN+rVV10's, whose gap is 0.38 eV with the supercell's settings. Unless it is said below, a deep level stays put while those edges move, so its depth changes by that edge's shift.", "The level (+2/0) is where those two charges cross, but the charge +1 may be stable between them, since the search for a trapped electron found only one that has at most a quarter of its orbital on any one atom, and whose depth this method can't give. Such a carrier can still be a small polaron that one atom shares with its neighbours. By r²SCAN or r²SCAN+rVV10, with the self-interaction taken out, most that we examined had over two thirds of their orbital on seven atoms. The charge of 0 may not be stable at all, since the state at a charge of +1 may lie lower.", "At a charge of +2, it has 6 Se at 2.76 to 3.08 Å, where Ag had 4 Se at 2.58 to 2.91 Å and 1 Ag at 3.05 Å, and lies 0.6 Å off the site, and one Ag atom has moved 0.9 Å away from the defect's site. At a charge of 0, it has 5 Se at 2.64 to 3.11 Å, where Ag had 4 Se at 2.58 to 2.91 Å and 1 Ag at 3.05 Å, and lies 0.6 Å off the site, and one Ag atom has moved 0.9 Å away from the defect's site.", "The 4f electrons of Ho are held in the core, so any band edge, level or trapping that they would bring is left out. No run was made at a negative charge, since the search stops where PBEsol shows no level of the defect's own for more electrons, so such a state isn't ruled out.", "These further numbers aren't settled. A state at a charge of +1 isn't counted, since a carrier might trap itself more deeply. If it is counted, then by r²SCAN+rVV10's own states, at +2, +1 and 0, the metastable (+2/+1) lies 0.44 eV above the valence-band top. At a charge of +1 the search for a trapped electron found one that is bound by 0.60 eV, but only 23% of it lies on its leading atom."]}, "run_times": {"this_property": ["Our DFT code, r²SCAN single point, 2 runs (8 atoms): 8 s (4×4×4 k-mesh) and 15 s (192 k-points) on 4 vCPUs (AMD EPYC).", "Our DFT code, r²SCAN single point with band energies, 3 runs (8 atoms): from 12 s (108 k-points, bands at 4 k-points) to 30 s (108 k-points, bands at 95 k-points) on 4 vCPUs (AMD EPYC), summing to 55 s.", "Our DFT code, HSE06 single point with band energies (8 atoms, 4×4×4 k-mesh, bands at 1 k-point): 70 s on 16 vCPUs (AMD EPYC).", "Our DFT code, HSE06 single point (8 atoms, 4×4×4 k-mesh): 31 s on 16 vCPUs (AMD EPYC).", "Our DFT code, r²SCAN DFPT permittivity and Born charges with their ground state (8 atoms, 45 k-points): 7.3 min on 4 vCPUs (AMD EPYC).", "Our DFT code, r²SCAN DFPT Γ-point phonons with their ground state (8 atoms, 45 k-points): 8.6 min on 16 vCPUs (AMD EPYC).", "pydefect, finite-size charge corrections, 14 runs: 2 to 3 s each on 4 vCPUs, summing to 29 s.", "Its runs, timed or not, include those on the perfect crystal, and any on an element, but not those behind its hull of competing phases."]}}